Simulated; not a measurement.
{"formula": "NaLiPb2Br6", "space_group": "R3", "property": "orbital make-up of the electronic states", "method": {"name": "r²SCAN+rVV10, with Löwdin's projections of the states", "program": "our DFT code", "known_error": "In our tests on 61 crystals, our DFT code and VASP agreed within 0.05 eV on a centre and 1 point on a share nine times in ten, but another choice of orbitals often changes a share by 10 to 60% of itself, and typically moves a centre by 0.1 eV, or by 0.3 for an early metal's d and 0.7 for a metal's p."}, "notes": ["Our DFT code projects the states on free atoms' orbitals, made orthogonal by Löwdin's method, and our own script averages over energy, so counts and shares are approximate.", "A shell's centre is the mean energy of the middle 80% of its filled states, over all its element's atoms, and its marks are the means around their 10% and 90% points. Its count includes its share of the bonds, so a formally empty shell has one too.", "Energies are from the valence-band top, and states are counted down to −17 eV. A shell may have gaps between its marks, so its centre is a mean and needn't be a level. Weight in a distant band can pull a mark far out, and the centre too.", "The shares of the highest filled and the lowest empty state are means over any states that are degenerate with them. Those within 0.3 eV can differ, since a flatter band nearby can outweigh that state.", "The rest of the states lies in shells that aren't named, such as most elements' outer s, or in no orbital, as between the atoms. Most metals' empty p shells aren't projected on, so their neighbours' counts and shares take in part of that weight.", "These states are calculated without spin–orbit coupling, which would split Br 4p and Pb 6p.", "The remaining notes are on the crystal's structure and ground state.", "Without spin–orbit coupling, the gap in r²SCAN+rVV10 of a halide of Tl or Pb is typically about 10% too narrow.", "With spin–orbit coupling a gap in r²SCAN+rVV10 is usually too narrow, so it needn't be nearer the real one than the gap without."], "structure": {"cell": {"a": 7.374, "c": 19.492}, "sites": [["Na", "3a", 0, 0, 0], ["Li", "3a", 0, 0, 0.4992], ["Pb", "3a", 0, 0, 0.3018], ["Pb", "3a", 0, 0, 0.8038], ["Br", "9b", 0.0465, 0.3336, 0.5712], ["Br", "9b", 0.0549, 0.6986, 0.0748]], "relaxed_in": "r²SCAN+rVV10", "starting_structure": "a calculated one from the Alexandria database"}, "values": {"filled_shells": {"Pb 6s": {"electrons_per_atom": 2.0, "centre_eV": -6.48, "lower_mark_eV": -7.7, "upper_mark_eV": -0.7}, "Pb 6p": {"electrons_per_atom": 1.4, "centre_eV": null, "lower_mark_eV": null, "upper_mark_eV": -1.6}, "Br 4p": {"electrons_per_atom": 5.5, "centre_eV": -1.66, "lower_mark_eV": -2.9, "upper_mark_eV": -0.6}}, "shares_within_0.3_eV_of_the_valence_band_top_percent": {"Br 4p": 83, "Pb 6s": 15, "Pb 6p": 1, "the rest": 1}, "shares_within_0.3_eV_of_the_conduction_band_bottom_percent": {"Pb 6p": 77, "Br 4p": 12, "the rest": 11}, "shares_of_the_highest_filled_state_percent": {"Br 4p": 76, "Pb 6s": 20, "Pb 6p": 3, "the rest": 1}, "shares_of_the_lowest_empty_state_percent": {"Pb 6p": 78, "Br 4p": 10, "the rest": 13}}, "ground_state": {"method": "r²SCAN+rVV10", "program": "our DFT code", "energy_above_hull_meV_per_atom": 31, "magnetic_order": "none"}, "notes_on_the_results": {"notes": ["Part of Pb 6p lies far down, among the s bands, which pull its lower mark down to −13.7 eV, and can pull its centre too, which comes out at −3.62 eV, so neither is given as a value."]}, "run_times": {"this_property": ["Our DFT code, r²SCAN+rVV10 single point with density of states (10 atoms, 4×4×4 k-mesh, 9×9×9 k-mesh for the density of states): 47 s on 16 vCPUs (Intel Xeon)."]}}